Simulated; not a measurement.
{"formula": "LiNbCoGa", "space_group": "F-43m", "property": "effective masses", "method": {"name": "r²SCAN without spin–orbit coupling or phonons, as the bare bands' conductivity masses, averaged over each edge's carriers at 300 K", "program": "The DFT code and BoltzTraP2 26.3.1"}, "notes": ["The distance to the next band is the least at one k-point, among the states within 0.1 eV of the edge.", "The remaining notes are on the crystal's structure and ground state.", "In an intermetallic compound, boride, carbide or silicide of a transition metal, the gap in r²SCAN can be too wide as well as too narrow."], "caution": "Some of these results are doubtful; see the notes after them.", "values": {"electron_mass_mₑ": 3.4, "electron_density_of_states_mass_mₑ": 8.5, "effective_density_of_conduction_states_at_300_K_per_cm3": 6.2e+20, "conduction_bottom_at": "X", "distance_to_the_next_conduction_band_eV": 0.03, "hole_mass_mₑ": 0.43, "hole_density_of_states_mass_mₑ": 1.5, "effective_density_of_valence_states_at_300_K_per_cm3": 4.5e+19, "valence_top_at": "W", "distance_to_the_next_valence_band_eV": 1.24}, "structure": {"cell": {"a": 5.884}, "sites": [["Li", "4a", 0, 0, 0], ["Nb", "4c", 0.25, 0.25, 0.25], ["Co", "4b", 0.5, 0.5, 0.5], ["Ga", "4d", 0.75, 0.75, 0.75]], "relaxed_in": "r²SCAN", "starting_structure": "a calculated one from the Alexandria database"}, "ground_state": {"method": "r²SCAN", "program": "dft", "energy_above_hull_meV_per_atom": 0, "magnetic_order": "none"}, "notes_on_the_results": {"on_the_method": {"known_error": "We have no test on bands as narrow as its electrons', whose masses depend strongly on the functional, and whose real carriers often hop as small polarons."}}, "run_times": {"this_property": ["r²SCAN single point with band energies, 6 runs (4 atoms, 6×6×6 k-mesh): from 6 s (bands at 45 k-points) to 24 s (bands at 320 k-points) on 4 vCPUs (Intel Xeon), summing to 81 s.", "BoltzTraP2, band interpolation and Boltzmann transport (4 atoms, 4 bands, 567 irreducible k-points): 46 s on 4 vCPUs (AMD EPYC).", "Together these used 8.5 vCPU-minutes."]}}